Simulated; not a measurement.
{"material": "amorphous SiO₂/largely crystalline HfO₂ with an oxide layer of Ti", "family": "dipole layers between amorphous silica and largely crystalline hafnia", "design": {"dopant": "Ti", "codopant": null, "share": 50}, "added_cations_1e14_per_cm2": {"Ti": 7.26}, "method": "Learned potentials made this structure. NEP89 quenched the two films, and PET-MAD relaxed them, and then, with every mass set to 25 u, melted the middle of the stack at 5000 K, held it at 3200 K for 4.5 ps, cooled it to 1400 K in 9 ps and then to 100 K, and relaxed it. r²SCAN at 500 eV (PAW, Γ point, dipole correction) then relaxed it for up to 12 steps, towards 0.12 eV/Å. Atoms tagged 0 stayed where the potentials put them, and those tagged 2 moved as one body. The undoped stacks' and crystalline oxides' values were calculated beforehand in the DFT code, with the same PAW files. A threshold shift is the vacuum step of a blank, which is the same stack with a layer of HfO₂, less this stack's.", "check_against_measurements": "This method missed its check: for six elements, differences between mean shifts were 0.32 V off, where 0.25 was allowed and predicting no change gives 0.44. That supports a large change's direction, and not its size. The other quantities are unchecked. Measured with Ti alone, in other stacks: about +0.25 V for 1 nm of its oxide (Maeng et al., Applied Physics Letters 96, 082905, 2010).", "limits": "There is no silicon channel, gate metal or fixed charge, and the layer was put at the interface by hand. The potentials have no explicit long-range electrostatics. PET-MAD's energies favour large dipoles more than r²SCAN's do, so it probably exaggerates differences between layers. The slab's free faces can set its gap. The melt's height is fixed by an assumed volume for each oxide, which the added thickness mostly repeats.", "note": "This is one small glass. Its step scatters from glass to glass by 0.6 to 1.2 V, depending on the layer, so only the mean of many is a prediction. A state's shares are as the DFT code divides it among the atoms, and another division would give other shares.", "zero_of_the_shifts": "The blank only adds HfO₂ to HfO₂, which should shift nothing, yet its vacuum step lies 0.26 ± 0.05 V from that of the stack with no layer, for an unknown cause. So the zero of these shifts is unsure by about that much, and those from the blank were mostly more negative than the measured ones. This layer's mean shift is negative from the blank and positive from the stack with no layer, so the calculation doesn't show which way it moves a threshold.", "threshold_shift_of_all_cells_V": {"mean": -0.029, "standard_error": 0.062, "cells": 127, "mean_from_the_stack_with_no_layer": 0.234}, "r2SCAN": {"vacuum_step_hafnia_less_silica_eV": -1.007, "slab_gap_eV": 3.195, "highest_filled_state_shares": {"O": 0.95, "Si": 0.0, "Hf": 0.05, "Ti": 0.0}, "lowest_empty_state_shares": {"O": 0.17, "Si": 0.0, "Hf": 0.01, "Ti": 0.81}, "threshold_shift_V": -0.848, "largest_force_left_eV_per_angstrom": 0.105, "dopants": {"Ti": {"effective_coordination_number": 4.49, "oxygen_bond_angstrom": 1.878, "share_of_its_oxygens_on_Si": 0.15, "share_of_its_oxygens_on_Hf": 0.62}}, "Si_O_Si_bridges": 45, "oxygens_on_one_Si": 6, "O_O_bonds": 0}, "structure_from_the_learned_potentials": {"cell_angstrom": [10.5, 10.5, 29.0], "elements": "O O O O O O O O O O Si O O Si O Si O Si Si Si O O Si O Si Si O O O O O O O O O Si Si Si Si O O O O Si Si Si Si O O O O O O Si O Si Si Si O Si Si O O O Si O O O O O O O Hf O O Hf O O O Hf Hf O Hf O Hf Hf Hf Hf O Hf O O Hf O O O Hf Hf Hf O O O O O O O O O O O O Hf Hf O Hf Hf O O O Hf O O Hf O O O O O Hf O O O O O O Hf O O Hf O O O O Hf O Ti O Ti O O O Ti O Ti Ti O O O Ti O Ti O O O O O O Ti", "tags": "000000101001100110010111001110000001011111110011010100101011101010111111111211222211112211212122112222211112221211221211111121212122122122112222111111111111111111111111", "positions_angstrom": [[5.554, 1.892, 6.248], [6.562, 4.452, 5.739], [10.26, 9.547, 7.685], [0.335, 1.472, 8.804], [4.855, 10.169, 7.612], [3.696, 0.195, 5.271], [6.483, 5.621, 10.219], [0.95, 10.071, 5.358], [3.577, 8.769, 10.71], [6.982, 8.707, 7.713], [5.445, 3.518, 6.542], [1.949, 5.668, 12.452], [7.373, 1.108, 11.219], [2.313, 3.588, 6.175], [0.058, 5.784, 7.95], [3.441, 7.471, 9.7], [8.172, 6.323, 12.082], [0.138, 5.9, 6.336], [1.889, 1.726, 8.407], [5.146, 9.289, 14.581], [4.656, 7.613, 8.517], [1.901, 7.381, 9.129], [9.041, 7.519, 11.394], [7.692, 3.418, 9.624], [2.177, 0.62, 5.731], [10.296, 10.442, 9.013], [8.745, 2.215, 14.441], [3.763, 0.852, 11.811], [9.856, 0.167, 12.448], [8.821, 9.131, 5.654], [3.919, 3.954, 6.084], [5.776, 3.847, 8.132], [0.394, 7.495, 5.986], [2.238, 0.575, 7.34], [6.264, 9.827, 5.472], [7.566, 10.177, 10.396], [7.304, 8.705, 6.099], [3.808, 2.148, 10.834], [0.626, 6.337, 9.335], [6.067, 7.895, 14.304], [8.7, 0.074, 9.328], [5.338, 2.523, 10.537], [3.646, 6.047, 10.471], [2.526, 5.02, 11.088], [7.601, 5.665, 6.182], [6.919, 4.729, 8.936], [0.366, 9.559, 11.886], [8.821, 9.772, 15.376], [7.612, 5.646, 7.804], [4.573, 8.708, 16.01], [9.173, 5.46, 5.735], [10.262, 8.091, 12.308], [2.057, 3.175, 7.723], [10.387, 9.056, 6.142], [0.525, 9.727, 10.265], [5.102, 0.3, 6.128], [6.927, 2.642, 10.863], [5.566, 8.991, 8.478], [1.238, 5.041, 10.105], [3.372, 9.785, 11.998], [6.874, 5.372, 11.794], [7.103, 7.134, 5.645], [1.316, 6.654, 15.607], [1.957, 2.213, 5.309], [5.172, 6.461, 14.131], [1.336, 4.87, 5.825], [6.088, 9.718, 9.851], [3.478, 5.973, 17.396], [3.093, 3.526, 11.342], [9.812, 6.961, 10.071], [2.96, 1.62, 9.579], [8.069, 8.814, 11.159], [3.133, 2.789, 19.312], [10.247, 2.962, 19.031], [6.258, 6.288, 17.899], [1.358, 7.167, 22.196], [1.948, 4.417, 19.634], [8.315, 4.55, 19.71], [8.357, 5.802, 23.672], [10.108, 4.502, 23.301], [4.86, 1.918, 22.199], [4.86, 5.799, 23.668], [10.433, 4.887, 19.8], [8.903, 9.757, 19.305], [10.016, 5.872, 16.221], [6.722, 7.507, 16.432], [6.606, 9.751, 23.298], [6.61, 4.506, 23.299], [9.258, 3.866, 16.58], [6.228, 0.407, 19.446], [6.606, 8.278, 21.906], [10.383, 5.782, 18.103], [1.357, 1.916, 22.2], [1.155, 6.893, 20.1], [1.356, 8.607, 23.721], [8.355, 0.549, 23.676], [6.41, 5.375, 19.67], [10.253, 0.853, 19.574], [10.105, 9.753, 23.299], [3.108, 3.028, 21.915], [10.108, 3.028, 21.913], [8.354, 8.608, 23.718], [4.861, 3.359, 23.726], [3.509, 3.262, 17.427], [1.583, 1.69, 20.179], [4.832, 1.838, 20.066], [6.509, 3.744, 18.14], [4.854, 0.549, 23.671], [10.108, 8.278, 21.909], [3.107, 8.28, 21.909], [1.661, 9.317, 16.22], [8.357, 7.166, 22.194], [3.122, 6.21, 19.458], [9.891, 8.225, 17.562], [4.856, 7.167, 22.194], [3.109, 4.502, 23.301], [5.287, 0.766, 17.676], [1.358, 5.798, 23.669], [7.108, 3.773, 12.054], [5.042, 4.581, 17.088], [6.036, 0.086, 14.849], [0.904, 9.577, 19.816], [2.857, 7.751, 16.508], [2.926, 8.188, 18.511], [8.358, 3.359, 23.726], [4.91, 6.859, 20.155], [10.105, 5.75, 21.714], [8.202, 1.644, 19.937], [8.358, 1.916, 22.201], [4.895, 9.636, 19.888], [1.357, 3.356, 23.729], [3.1, 0.501, 21.715], [7.756, 1.348, 17.194], [3.108, 5.751, 21.715], [10.103, 0.5, 21.716], [2.904, 9.936, 19.614], [4.857, 8.607, 23.722], [6.605, 0.501, 21.715], [8.376, 3.008, 18.297], [5.267, 2.89, 15.762], [1.354, 0.548, 23.673], [6.609, 5.751, 21.711], [6.61, 3.029, 21.912], [3.106, 9.754, 23.299], [7.144, 9.132, 17.457], [10.272, 2.947, 15.318], [8.364, 6.76, 15.768], [6.144, 1.308, 16.275], [1.394, 2.684, 16.271], [5.702, 5.709, 15.461], [4.25, 9.308, 13.261], [2.028, 5.479, 14.218], [2.625, 0.753, 18.147], [1.563, 0.543, 16.502], [3.212, 2.658, 15.665], [1.845, 9.673, 12.492], [8.646, 7.153, 20.076], [5.617, 5.824, 12.73], [8.912, 9.747, 17.227], [3.129, 0.938, 15.391], [9.329, 0.54, 14.176], [4.527, 4.525, 19.381], [3.023, 4.035, 14.442], [10.337, 0.587, 17.535], [0.388, 1.033, 14.893], [0.262, 4.592, 14.605], [3.59, 6.728, 14.407], [10.007, 8.168, 19.42]]}, "structure_after_r2SCAN": {"cell_angstrom": [10.5, 10.5, 29.0], "elements": "O O O O O O O O O O Si O O Si O Si O Si Si Si O O Si O Si Si O O O O O O O O O Si Si Si Si O O O O Si Si Si Si O O O O O O Si O Si Si Si O Si Si O O O Si O O O O O O O Hf O O Hf O O O Hf Hf O Hf O Hf Hf Hf Hf O Hf O O Hf O O O Hf Hf Hf O O O O O O O O O O O O Hf Hf O Hf Hf O O O Hf O O Hf O O O O O Hf O O O O O O Hf O O Hf O O O O Hf O Ti O Ti O O O Ti O Ti Ti O O O Ti O Ti O O O O O O Ti", "tags": "000000101001100110010111001110000001011111110011010100101011101010111111111211222211112211212122112222211112221211221211111121212122122122112222111111111111111111111111", "positions_angstrom": [[5.554, 1.892, 6.248], [6.562, 4.452, 5.739], [10.26, 9.547, 7.685], [0.335, 1.472, 8.804], [4.855, 10.169, 7.612], [3.696, 0.195, 5.271], [6.539, 5.622, 10.23], [0.95, 10.071, 5.358], [3.711, 8.683, 10.781], [6.982, 8.707, 7.713], [5.445, 3.518, 6.542], [2.183, 5.701, 12.528], [7.394, 1.1, 11.216], [2.313, 3.588, 6.175], [0.058, 5.784, 7.95], [3.494, 7.432, 9.726], [8.315, 6.29, 12.037], [0.138, 5.9, 6.336], [1.889, 1.726, 8.407], [5.482, 9.358, 14.591], [4.656, 7.613, 8.517], [1.948, 7.372, 9.154], [9.11, 7.543, 11.369], [7.692, 3.404, 9.597], [2.177, 0.62, 5.731], [10.296, 10.442, 9.013], [9.212, 2.272, 14.559], [3.793, 0.817, 11.786], [10.106, 0.201, 12.491], [8.821, 9.131, 5.654], [3.919, 3.954, 6.084], [5.776, 3.847, 8.132], [0.394, 7.495, 5.986], [2.238, 0.575, 7.34], [6.264, 9.827, 5.472], [7.58, 10.166, 10.41], [7.304, 8.705, 6.099], [3.822, 2.129, 10.833], [0.655, 6.347, 9.337], [6.414, 7.968, 14.284], [8.71, 0.057, 9.338], [5.353, 2.533, 10.565], [3.702, 5.976, 10.423], [2.574, 5.012, 11.119], [7.601, 5.665, 6.182], [6.919, 4.729, 8.936], [0.518, 9.536, 11.872], [9.27, 9.833, 15.455], [7.612, 5.646, 7.804], [4.99, 8.761, 16.055], [9.173, 5.46, 5.735], [10.344, 8.096, 12.269], [2.057, 3.175, 7.723], [10.387, 9.056, 6.142], [0.592, 9.749, 10.25], [5.102, 0.3, 6.128], [6.952, 2.633, 10.855], [5.566, 8.991, 8.478], [1.233, 5.088, 10.197], [3.532, 9.734, 12.051], [7.001, 5.359, 11.785], [7.103, 7.134, 5.645], [1.744, 6.679, 15.721], [1.957, 2.213, 5.309], [5.52, 6.534, 14.188], [1.336, 4.87, 5.825], [6.11, 9.706, 9.849], [3.981, 6.012, 17.477], [3.079, 3.489, 11.356], [9.843, 7.033, 10.009], [2.983, 1.621, 9.56], [8.105, 8.822, 11.187], [3.679, 2.828, 19.386], [10.765, 2.979, 19.098], [6.761, 6.354, 17.932], [1.901, 7.155, 22.271], [2.48, 4.44, 19.696], [8.85, 4.574, 19.791], [8.9, 5.789, 23.747], [10.651, 4.49, 23.376], [5.403, 1.906, 22.274], [5.403, 5.786, 23.743], [10.961, 4.908, 19.864], [9.426, 9.782, 19.372], [10.44, 5.915, 16.313], [7.142, 7.6, 16.466], [7.149, 9.738, 23.373], [7.153, 4.493, 23.374], [9.741, 3.916, 16.681], [6.756, 0.396, 19.491], [7.149, 8.266, 21.981], [10.873, 5.833, 18.182], [1.9, 1.904, 22.275], [1.683, 6.896, 20.174], [1.899, 8.595, 23.796], [8.898, 0.536, 23.751], [6.955, 5.439, 19.711], [10.778, 0.881, 19.645], [10.648, 9.74, 23.374], [3.652, 3.015, 21.99], [10.651, 3.016, 21.988], [8.898, 8.595, 23.793], [5.404, 3.346, 23.8], [4.018, 3.304, 17.497], [2.139, 1.683, 20.24], [5.366, 1.838, 20.136], [7.048, 3.833, 18.187], [5.397, 0.536, 23.746], [10.651, 8.265, 21.984], [3.65, 8.267, 21.984], [2.152, 9.371, 16.25], [8.9, 7.154, 22.269], [3.65, 6.238, 19.532], [10.411, 8.278, 17.625], [5.4, 7.154, 22.269], [3.652, 4.49, 23.376], [5.804, 0.827, 17.727], [1.901, 5.785, 23.744], [7.191, 3.756, 12.04], [5.549, 4.634, 17.149], [6.418, 0.125, 14.871], [1.422, 9.598, 19.872], [3.293, 7.784, 16.603], [3.402, 8.223, 18.599], [8.901, 3.347, 23.801], [5.447, 6.881, 20.224], [10.648, 5.737, 21.788], [8.719, 1.65, 19.998], [8.901, 1.903, 22.276], [5.408, 9.653, 19.92], [1.9, 3.344, 23.804], [3.643, 0.488, 21.79], [8.261, 1.389, 17.244], [3.651, 5.739, 21.79], [10.646, 0.488, 21.791], [3.415, 9.986, 19.696], [5.4, 8.594, 23.797], [7.148, 0.488, 21.79], [8.873, 3.031, 18.388], [5.757, 2.942, 15.823], [1.898, 0.535, 23.748], [7.152, 5.738, 21.786], [7.153, 3.017, 21.987], [3.649, 9.741, 23.374], [7.628, 9.175, 17.549], [10.744, 2.99, 15.417], [8.798, 6.844, 15.856], [6.642, 1.353, 16.31], [1.891, 2.728, 16.351], [6.107, 5.798, 15.501], [4.511, 9.388, 13.303], [2.43, 5.542, 14.296], [3.144, 0.774, 18.189], [2.075, 0.592, 16.574], [3.7, 2.728, 15.725], [1.999, 9.527, 12.511], [9.168, 7.176, 20.142], [5.812, 5.854, 12.771], [9.406, 9.786, 17.298], [3.612, 1.005, 15.425], [9.798, 0.597, 14.263], [5.063, 4.558, 19.433], [3.485, 4.132, 14.523], [10.85, 0.612, 17.607], [0.875, 1.084, 14.941], [0.699, 4.636, 14.708], [3.949, 6.817, 14.488], [10.533, 8.187, 19.484]]}, "run_times": ["melt and quench of 2 cells with the learned potential PET-MAD, 64 runs (168 atoms): 2,288 to 5,323 s each on 4 vCPUs (AMD EPYC, Intel Xeon).", "r²SCAN relaxation, 128 runs (168 atoms): 71 to 881 s each on 16 vCPUs (AMD EPYC, Intel Xeon).", "HSE06 single point, 4 runs (168 atoms): 429 to 846 s each on 16 vCPUs (AMD EPYC, Intel Xeon)."]}